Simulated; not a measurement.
{"formula": "BaCaCrF7", "space_group": "P2/c", "property": "lattice thermal conductivity", "of": {"temperature_K": 600}, "method": {"name": "the phonons' Boltzmann equation with three-phonon, four-phonon and isotope scattering but none by spins, and wave-like tunnelling between branches, on forces from r²SCAN+U", "program": "The DFT code, phono3py 4.13 and FourPhonon 1.3, with our own scripts for the force constants", "known_error": "In our tests near 300 K, some in PBEsol, crystals that were too anharmonic for this method or had imaginary modes came out at 0.3 to 4 times the measured value."}, "notes": ["The crystal is taken as perfectly ordered, and any mixing of its elements on one kind of site, as in a solid solution, would usually lower the conductivity, and greatly if their masses differ widely.", "The forces are those of the ferromagnetic state that was calculated, at 0 K. Heat that the spins carry is left out, and so is their scattering of phonons. That scattering would lower the lattice's part, above all where the spins are disordered. In our test at 300 K, MnF₂, MnO and MnTe, and NiO and Fe₂O₃ with a U, came out at 0.7 to 1.4 times their measured conductivities, but Cr₂O₃ at 3.4 times.", "Wavevectors q are in the reciprocal axes of the conventional cell.", "The remaining notes are on the crystal's structure and ground state.", "In our tests on five chlorides and bromides, the gap in r²SCAN with a U was up to 1.5 eV too narrow. We have tested no fluoride, whose gap may be several eV too narrow.", "r²SCAN+U can choose the wrong magnetic order, or give one to a crystal that really has none."], "caution": "Some of these results are doubtful; see the notes after them.", "values": {"conductivity_W_per_m_K": null}, "structure": {"cell": {"a": 5.409, "b": 5.429, "c": 19.609, "beta": 103.84}, "sites": [["Ba", "4g", 0.1825, 0.2413, 0.4316], ["Ca", "2e", 0, 0.6746, 0.25], ["Ca", "2f", 0.5, 0.2062, 0.25], ["Cr", "4g", 0.3159, 0.2238, 0.6195], ["F", "4g", 0.0055, 0.2845, 0.9436], ["F", "4g", 0.1487, 0.0235, 0.6774], ["F", "4g", 0.2352, 0.3699, 0.3093], ["F", "4g", 0.2502, 0.4973, 0.675], ["F", "4g", 0.3417, 0.0563, 0.0632], ["F", "4g", 0.3733, 0.1307, 0.8155], ["F", "4g", 0.4683, 0.4091, 0.5605]], "relaxed_in": "r²SCAN+U (U = 1 eV on Cr)", "starting_structure": "a calculated one from the Materials Project"}, "ground_state": {"method": "r²SCAN+U", "program": "dft", "energy_above_hull_meV_per_atom": 2, "magnetic_order": "ferromagnetic", "kind_of_order_is_decided_in_this_method": false}, "notes_on_the_results": {"notes": ["The conductivity isn't settled, since at 600 K the calculated widths of its phonons are on average 9.5% of their frequencies, and we trust this perturbation theory only up to 8%. The fitted force constants give no imaginary phonon.", "The solution itself came to 0.92 W/(m K), as a mean over directions. That and the figures below may be far off, and count as no values. In our tests, crystals that were too anharmonic mostly came out at 0.4 to 0.9 times their measured conductivities, but CuI at 4 times. The force constants were fitted to the forces in 70 randomly displaced supercells, with Born charges found by perturbation theory with PBEsol+U, on the crystal as relaxed in that, with a U of 2.8 eV on Cr.", "By direction, the solution came to 0.96 W/(m K) along a, 0.91 along b and 0.90 along c, and its principal values are 0.88, 0.91 and 0.97. The lowest lies 16° from the normal to a and b.", "The heat capacity is 2.84 MJ/(m³ K). In displacements as large as classical thermal motion's, the cubic forces are 27% of the harmonic ones. The strongest bonds set that figure, which says little of a loosely held atom. Over all the modes, most of which carry little heat, the phonons' widths are on average 9.5% of their frequencies. Four-phonon collisions make 20% of the scattering of those that carry the heat.", "Half of the heat is carried by phonons below 44 cm⁻¹, and nine tenths below 262, in a spectrum that reaches 619 and whose widest gap runs from 476 to 514. Half is carried by free paths of over 4.3 nm, in modes that hold 0.54% of the heat capacity. Half is carried by phonons that are faster than 2.1 km/s, and half by those that live longer than 1.9 ps. These medians follow whichever modes still carry the heat, so more scattering can raise them.", "By frequency, in steps of 50 cm⁻¹ from zero, the shares of the heat are 57, 23, 5, 2, 2, 1, 2, 2, 0 and 1%, with 4% above 500. By branch, counted from the lowest at each wavevector, the first 6 carry 21, 17, 11, 5, 14 and 3%, and the other 114 together 30%.", "These are the 8 modes with the largest shares of the heat on this mesh of 147 wavevectors, each with its number of equivalent wavevectors, its frequency, speed and lifetime, and their joint share: branch 5 at q = (0, 0, 1/3), ×2, 32 cm⁻¹, 5.2 km/s, 6.8 ps, 5.8%; branch 3 at q = (0, 1/7, 0), ×2, 39 cm⁻¹, 3.9 km/s, 3.8 ps, 3.2%; branch 5 at q = (1/7, 0, −1/3), ×2, 44 cm⁻¹, 4.0 km/s, 3.3 ps, 2.8%; branch 1 at q = (1/7, 0, 0), ×2, 22 cm⁻¹, 2.6 km/s, 7.2 ps, 2.5%; branch 2 at q = (0, 0, 1/3), ×2, 13 cm⁻¹, 2.1 km/s, 17 ps, 2.4%; branch 1 at q = (0, 1/7, 1/3), ×4, 27 cm⁻¹, 2.6 km/s, 3.9 ps, 2.2%; branch 2 at q = (0, 1/7, 1/3), ×4, 30 cm⁻¹, 2.7 km/s, 3.7 ps, 2.2%; branch 1 at q = (1/7, 0, −1/3), ×2, 24 cm⁻¹, 2.6 km/s, 5.9 ps, 2.2%. The modes nearest Γ also stand for the longer waves that the mesh misses, so their shares, and those of the lowest frequencies, depend on the mesh. The four-phonon rates are sampled at random, so the lifetime and share of a mode that is scattered mostly that way can be far off.", "It would be 14% higher without four-phonon scattering, the same with one isotope of each element, and the same by relaxation times, which treat every collision as resisting the flow. Tunnelling between modes gives 56% of it, or 0.51 W/(m K), which is left out of the shares of the heat above. Our own correction for the longest sound waves, which phono3py's mesh samples poorly, gives 7% of the conductivity. In grains of 100 nm, whose walls scatter every phonon, it is 0.88 W/(m K), or 96% as much. That includes 0.51 W/(m K) of tunnelling, which was calculated again with the walls' scattering added to the modes' widths. Of the heat in those grains, tunnelling aside, half is carried below 47 cm⁻¹ and nine tenths below 303, and the lowest three branches carry 46%. With tunnelling, the conductivity within such a grain is 0.93 W/(m K) along a, 0.88 along b and 0.86 along c. Tunnelling isn't calculated again for the mean values without four-phonon scattering and with one isotope of each element, but is held at 0.51 W/(m K).", "By the fitted force constants, the lowest optical mode at Γ is 38 cm⁻¹, moving the atoms mostly along b, with 47% of its kinetic energy on F, 20% on Ba, 17% on Cr and 16% on Ca; and the lowest mode of the waves that double the cell, at q = (0, 0, 1/2), is 17 cm⁻¹, with 41% of its kinetic energy on F, 31% on Ba, 15% on Cr and 12% on Ca. Under 40 cm⁻¹ the fit can be off by tens of cm⁻¹, and can hide a weak instability. A mode can be low because its atoms are heavy, so these shares needn't show which atom is held most loosely.", "At 600 K its phonons are strongly damped. Heat then also shifts their frequencies, which is left out, and can change the value by a third or more.", "A separate calculation of its harmonic spectrum, by frozen waves, found no imaginary mode at its own wavevectors.", "The remaining notes are on the crystal's structure and ground state.", "The magnetic order is undecided, since the lowest states are too close to rank with confidence.", "The gap depends on the order: in r²SCAN+U and on the same k-points, another state, with opposed spins and no net moment, has a gap that is 0.07 eV wider."]}, "run_times": {"this_property": ["Drawing of randomly displaced supercells: 5 s on 4 vCPUs (AMD EPYC).", "r²SCAN+U single point, 74 runs (spin-polarised): from 24 s (120 atoms, 2 k-points) to 2.9 min (200 atoms, 3 k-points) on 16 vCPUs, summing to 70 min.", "PBEsol+U single point (40 atoms, 18 k-points, spin-polarised): 38 s on 4 vCPUs (AMD EPYC).", "PBEsol+U single point (40 atoms, 72 k-points, spin-polarised): 89 s on 16 vCPUs (Intel Xeon).", "PBEsol+U relaxation (40 atoms, 18 k-points, spin-polarised, 5 steps): 23 s on 16 vCPUs (AMD EPYC).", "PBEsol+U single point with band energies, 3 runs (40 atoms, 72 k-points, spin-polarised): from 43 s (bands at 22 k-points) to 71 s (bands at 52 k-points) on 16 vCPUs (AMD EPYC), summing to 2.8 min.", "PBEsol+U DFPT permittivity and Born charges with their ground state (40 atoms, 18 k-points, further k-points of its own for the field's response, spin-polarised): 1.7 min on 16 vCPUs (AMD EPYC).", "phono3py and FourPhonon, phonon Boltzmann transport with three-phonon scattering and randomly sampled four-phonon processes, after a fit of force constants to given forces (40 atoms, 147 three-phonon q-points): 24 min on 16 vCPUs (AMD EPYC).", "Together these used 27 vCPU-hours."]}}